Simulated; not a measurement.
{"formula": "BaMg2As2", "space_group": "P-3m1", "property": "point defect", "of": {"defect": "Se on As's site"}, "method": {"name": "HSE06 supercell at one k-point, with the atoms held where r²SCAN+rVV10 left them after a search in PBEsol, and corrected for its size", "program": "VASP 6.6.1, with our DFT code for the band gap and the permittivities, and pydefect 0.10.1 for the correction", "known_error": "Twenty donors' levels were 0.13 eV from measured ones on average, but the eight deeper than 0.1 eV were 0.3 off and the worst 1.2."}, "notes": ["Charges from +1 to −1 were calculated, in a supercell of 50 atoms whose images lie 10.9 Å apart. There, at one mean-value k-point, away from Γ, VASP relaxed ten defect structures with PBEsol, and then, with r²SCAN+rVV10, the best at each charge that the defect held. A relaxation stops, often at its first step in the second functional, once it is predicted to gain under 4 meV more in the first or 8 meV in the second, and that gain is counted. One that runs out of steps may have up to 50 meV left. The size correction (after Kumagai and Oba) uses a static permittivity of 13.5 to 15.6 by axis.", "Only the nearest neighbours are listed, so longer bonds may be left out.", "A shallow level's depth isn't the hybrid's own, since the model takes its mass and permittivity from the study in r²SCAN.", "The remaining notes are on the crystal's structure and ground state.", "The gap in r²SCAN+rVV10 is typically 20 to 30% too narrow, by our tests."], "caution": "Some of these results are doubtful; see the notes after them.", "structure": {"cell": {"a": 4.47, "c": 7.724}, "sites": [["Ba", "1a", 0, 0, 0], ["Mg", "2d", "1/3", "2/3", 0.3772], ["As", "2d", "1/3", "2/3", 0.7265]], "relaxed_in": "r²SCAN+rVV10", "starting_structure": "a calculated one from the Materials Project"}, "values": {"host_band_gap_eV": 1.67, "stable_charges": [1, 0], "transition_levels": [{"charges": "+1/0", "above_valence_band_eV": 1.64, "below_conduction_band_eV": 0.03, "kind": "shallow donor"}]}, "ground_state": {"method": "r²SCAN+rVV10", "program": "our DFT code", "energy_above_hull_meV_per_atom": 0, "magnetic_order": "none"}, "notes_on_the_results": {"notes": ["VASP then ran HSE06 on two of the defect's structures and on the perfect cell, with the atoms held. Those are the states that were stable in r²SCAN or might become so, and the hybrid hasn't tested any other charge. The valence-band top is the perfect cell's highest level, moved by r²SCAN's step from its k-point to the true top, and the gap of 1.7 eV is HSE06's by our DFT code.", "As the Fermi level rises through the gap, the defect's charge goes from +1 to 0. (+1/0) is shallow: no deeper state of its electron was found, and a hydrogen-like model with a calculated band mass of 0.38 free-electron masses binds it by roughly 0.026 eV. No negative state was found to be stable in the gap.", "Counting from the valence-band top, the study from r²SCAN+rVV10's energies, in the same gap, has (+1/0) shallow, about 0.026 eV from the conduction-band bottom by a hydrogen-like model.", "At a charge of +1, it has 4 Mg at 2.71 to 2.78 Å and 3 Ba at 3.44 Å, where As had 4 Mg at 2.70 Å and 3 Ba at 3.34 Å.", "In HSE06 some of the charge is in a band at a charge of 0, so that state is left out.", "At a charge of −1 the extra electrons spread widely from each of the search's usual starting structures that settled in PBEsol, whose conduction band lies too low. So four distorted starting structures were relaxed again at a k-point where that band lies 0.12 eV higher. None gave a settled structure with those electrons localised in the gap. A DX centre isn't ruled out.", "These further numbers aren't settled. A state at a charge of 0 isn't counted, since some of the charge is in a band. If it is counted, then by HSE06's own states, at +1 and 0, (+1/0) lies 0.10 eV inside the conduction band. The energy of so spread an electron depends on the cell. At its one k-point, the perfect crystal's lowest empty level lies 0.36 eV above the conduction-band bottom, and the electron gains up to 0.10 eV by exchange with itself."]}, "run_times": {"this_property": ["Our DFT code, r²SCAN single point, 2 runs (5 atoms): 5 s (75 k-points) and 10 s (375 k-points) on 4 vCPUs (AMD EPYC).", "Our DFT code, r²SCAN single point with band energies, 4 runs (5 atoms): from 6 s (75 k-points, bands at 12 k-points) to 11 s (75 k-points, bands at 68 k-points) on 4 vCPUs (AMD EPYC), summing to 33 s.", "Our DFT code, HSE06 single point with band energies (5 atoms, 144 k-points, bands at 1 k-point): 24 s on 16 vCPUs (AMD EPYC).", "Our DFT code, r²SCAN DFPT Γ-point phonons, permittivity and Born charges with their ground state (5 atoms, 144 k-points, 320-point k-mesh for the density and further k-points of its own for the field's response): 25 s on 16 vCPUs (AMD EPYC).", "pydefect, finite-size charge corrections, 10 runs: 1 to 3 s each on 4 vCPUs, summing to 21 s.", "Its runs, timed or not, include those on the perfect crystal, and the semilocal search for the defect's structures."]}}